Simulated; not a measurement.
{"formula": "SrCoPdAl5", "space_group": "Imm2", "property": "optical response and colour of a metal", "method": {"name": "r²SCAN", "program": "dft", "known_error": "In our tests on 21 metals, its reflectance near 633 nm missed the measured one by 4 percentage points in the median, but by 19 to 28 in copper, TiN and AuAl₂, and in an earlier test by 38 in VN."}, "notes": ["The spectrum is that of independent particles, without local fields or spin–orbit coupling. The free electrons' damping isn't calculated, but taken as 0.1 eV. The transitions between bands are smeared by 0.1 eV, and their lifetimes, which would smooth peaks and dips, are left out.", "A reflectance is a flat surface's at normal incidence, and the colour is that of its mirror reflection in daylight. They and ε are means over polarisations. The film is free-standing and has that mean ε, and the sunlight is AM1.5G. The sphere is far smaller than the wavelength, and a value for a range is a mean over photon energy.", "The lowest plasmon is taken as the first energy at which ε₁ rises through zero with an ε₂ under 2, or under 5 if that zero is sharp. The strongest peak of energy loss can lie far higher. Over 8 eV ε₁ often grazes zero, so the plasmon can be many eV wide, and another zero could have counted. Its energy hasn't been tested against measurement.", "The remaining notes are on the crystal's structure and ground state.", "r²SCAN puts the magnetic metals Cr, Fe and Co too low in energy beside many of their compounds, so one that has been made can seem unstable, most of all where that element is among its competing phases."], "values": {"unscreened_plasma_energy_of_free_electrons_eV": 4.41, "least_unscreened_plasma_energy_over_polarisations_eV": 3.62, "polarisation_of_plasmon_and_onset": "along a", "lowest_plasmon_eV": 14.5, "interband_onset_eV": null, "reflectance_percent": {"450 nm": 50, "550 nm": 51, "633 nm": 51, "650 nm": 50}, "permittivity_at_633_nm": {"ε1": 0.03, "ε2": 16}, "interband_ε2": {"0.5 eV": 55, "0.75 eV": 48, "1 eV": 38, "1.25 eV": 24, "1.5 eV": 16, "2 eV": 17, "3 eV": 13, "5 eV": 6.5}, "colour_CIELAB": {"L*": 77, "a*": 0, "b*": 1, "C*": 1}, "sunlight_absorbed_by_an_opaque_piece_percent": 40, "daylight_through_a_10_nm_film_percent": 28, "width_of_hyperbolic_range_eV": 0.0, "absorption_of_a_small_sphere_in_water_um2_per_um3": {"400 to 700 nm": 18, "700 to 1350 nm": 6.5}, "mean_interband_ε2_from_800_to_2500_nm": 35}, "structure": {"cell": {"a": 4.05, "b": 7.227, "c": 9.937}, "sites": [["Sr", "2a", 0, 0, 0], ["Co", "2b", 0, 0.5, 0.2328], ["Pd", "2b", 0, 0.5, 0.7664], ["Al", "2b", 0, 0.5, 0.0071], ["Al", "4d", 0, 0.1799, 0.6657], ["Al", "4d", 0, 0.199, 0.3398]], "relaxed_in": "r²SCAN", "starting_structure": "a calculated one from the Open Quantum Materials Database"}, "ground_state": {"method": "r²SCAN", "program": "dft", "energy_above_hull_meV_per_atom": 58, "magnetic_order": "none"}, "notes_on_the_results": {"notes": ["The free electrons' plasma energy is 4.41 eV (5.1 along a, 3.6 along b and 4.3 along c). The plasmon is given for light polarised along a, where the crystal conducts best. That polarisation's ε₁ first rises through zero at 1.82 eV, but with an ε₂ of 11 that is too damped to count as a plasmon. The lowest zero that is sharp, or has little loss, is the plasmon at 14.50 eV.", "For light polarised along a, the ε₂ of the transitions between bands is already over 1 at 0.3 eV, the lowest energy that is looked at, so no onset is given. A clear window, in which it stays under 1 just above the plasmon, is looked for only where the plasmon lies under 5 eV.", "At 633 nm, by axis, ε is 2.5 + 14i along a, −4.9 + 15i along b and 2.5 + 20i along c. Depending on the polarisation, it reflects 46% along a, 56% along b and 52% along c, a contrast of 11 points by the unrounded values.", "The absorption of a small sphere of it in water has no strong, clear peak between 0.5 and 5 eV, but rises to 82 μm² per μm³ by 5 eV. The sphere's plasmon needs ε₁ near −3.5 and a small ε₂.", "From 1.69 eV to 2.38 eV, ε₁ is negative for one polarisation and positive for another, and that is the widest of several such stretches. But to count as hyperbolic it has to be larger in size than ε₂ in both, and no such range is 0.05 eV wide. Within that stretch it comes nearest at 1.88 eV, where ε is 1.5 + 12i along a, −4.9 + 15i along b and 3.3 + 18i along c."]}, "run_times": {"this_property": ["r²SCAN single point with independent-particle optics (8 atoms, 432 k-points, 216-point k-mesh for the optics, 90 bands, k·p interpolation between the k-points): 51 s on 4 vCPUs (AMD EPYC)."]}}